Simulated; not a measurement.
{"formula": "Rb4NpO5", "space_group": "I4", "property": "band gap", "method": {"name": "HSE06, without phonons or spin–orbit coupling", "program": "dft", "known_error": "We have no test on such magnets, and in our tests on four magnetic dioxides of actinides HSE06 missed the measured gap by 0.3 eV on average."}, "notes": ["Whether the gap is direct is judged in the zone of the magnetic cell, which is twice as large as the crystal's primitive cell and folds its bands.", "Spin–orbit coupling, which is left out, splits a partly filled f shell, and may change this gap markedly.", "The remaining notes are on the crystal's structure and ground state.", "A partly filled 5f shell has several states in r²SCAN, and a calculation can end in one that is up to 0.1 eV per atom above the lowest, with another gap and another ranking of the magnetic orders.", "The ground state's moments on neptunium are the spins alone, without the orbital moments that spin–orbit coupling brings. The real moments on neptunium, and their order, may be quite different, or they may vanish.", "r²SCAN puts the filled 5f levels of neptunium too high and the empty ones too low, so the real gap may be much wider than r²SCAN's, as it was by 1.5 to 2 eV in our tests of three dioxides.", "r²SCAN can choose the wrong magnetic order, or give one to a crystal that really has none."], "values": {"band_gap_eV": 3.81, "gap_type": "indirect, but nearly direct", "least_direct_gap_eV": 3.82, "band_gap_with_spin_orbit_eV": null}, "structure": {"cell": {"a": 8.691, "c": 5.479}, "sites": [["Rb", "8c", 0.0983, 0.3, 0], ["Np", "2a", 0, 0, 0.4817], ["O", "2a", 0, 0, 0.0972], ["O", "8c", 0.073, 0.218, 0.4989]], "relaxed_in": "r²SCAN", "starting_structure": "a calculated one from the Alexandria database"}, "ground_state": {"method": "r²SCAN", "program": "dft", "energy_above_hull_meV_per_atom": 7, "band_gap_eV": 1.79, "band_gap_with_spin_orbit_eV": 1.48, "magnetic_order": "antiferromagnetic"}, "notes_on_the_results": {"notes": ["HSE06 with spin–orbit coupling isn't set up here for magnets. The change that the coupling makes in r²SCAN would leave a gap of 3.50 eV, but what it does to this partly filled shell there needn't hold in HSE06."]}, "run_times": {"this_property": ["HSE06 single point with band energies, 2 runs (20 atoms, 18 k-points, bands at 6 k-points, spin-polarised): 5.0 to 15 min each on 16 vCPUs.", "PBEsol+U single point, 2 runs (20 atoms, 8 k-points, spin-polarised): 32 to 36 s each on 4 vCPUs (Intel Xeon).", "PBEsol+U search for the lowest filling of the orbitals (20 atoms, 8 k-points, spin-polarised, light settings): 29 s on 4 vCPUs (Intel Xeon).", "Together these used 5.6 vCPU-hours."]}}